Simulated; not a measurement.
{"formula": "Y2CrSbO7", "space_group": "Imma", "property": "refractive index and optical absorption", "method": {"name": "r²SCAN+U by independent particles, moved to HSE06's gap, without excitons, local fields, phonons or spin–orbit coupling", "program": "dft", "known_error": "We have no test on magnets, and in our tests on 54 other crystals with direct gaps over 1.2 eV, it missed the refractive index measured below the gap by 3% on average."}, "notes": ["In a magnet one shift for all transitions is crude, and those within an ion's own shell, which colour many such crystals, are missing. If p, d or f levels of Sb form a band edge, spin–orbit coupling mixes them, which can brighten a weak or forbidden transition, though not one that parity forbids.", "The onsets share the error of HSE06's gap. In our tests on 44 magnetic insulators of 3d metals, HSE06 missed the measured gap, mostly an edge of absorption, by 0.7 eV on average, and was usually too wide.", "The remaining notes are on the crystal's structure and ground state.", "In our tests on oxides, the gap in r²SCAN with a U missed measured ones by 0.5 eV on average, and was about as often too wide as too narrow.", "r²SCAN+U can choose the wrong magnetic order, or give one to a crystal that really has none."], "caution": "The crystal's structure or ground state is in some doubt; see the notes after the results.", "structure": {"cell": {"a": 7.186, "b": 7.253, "c": 10.154}, "sites": [["Y", "4a", 0, 0, 0], ["Y", "4c", 0.25, 0.25, 0.25], ["Cr", "4d", 0.25, 0.25, 0.75], ["Sb", "4b", 0, 0, 0.5], ["O", "4e", 0, 0.25, 0.1277], ["O", "4e", 0, 0.25, 0.4197], ["O", "4e", 0, 0.25, 0.8387], ["O", "16j", 0.2039, 0.0387, 0.6261]], "relaxed_in": "r²SCAN+U (U = 1 eV on Cr)", "starting_structure": "a calculated one from the Materials Project"}, "values": {"refractive_index_at_long_wavelengths": 1.98, "electronic_permittivity": 3.92, "refractive_index_at_589_nm": 2.02, "refractive_index_at_589_nm_by_polarisation": {"along a": 2.04, "along b": 2.0, "along c": 2.01}, "birefringence_at_long_wavelengths": 0.042, "birefringence_at_589_nm": 0.047, "abbe_number": 40, "onset_of_direct_absorption_at_1_per_μm_eV": 4.59, "onset_above_band_gap_eV": 1.06, "onset_of_direct_absorption_at_10_per_μm_eV": 5.8, "direct_absorption_at_589_nm_per_μm": 0, "efficiency_of_an_ideal_solar_cell_0.5_μm_thick_by_direct_absorption_percent": 0.0}, "ground_state": {"method": "r²SCAN+U", "program": "dft", "energy_above_hull_meV_per_atom": 0, "magnetic_order": "ferromagnetic", "kind_of_order_is_decided_in_this_method": false}, "notes_on_the_results": {"notes": ["Every transition is moved up by 1.34 eV, which makes the least direct gap 4.00 eV, as in HSE06. The band gap in HSE06 is 3.53 eV, and without phonons nothing is absorbed between the two.", "The transition across r²SCAN+U's least direct gap, at Γ, is forbidden or nearly so: its Kane energy 2|p|²/m is under 0.01 eV. The first transition at that point whose mean Kane energy is 1 eV or more lies 1.27 eV higher.", "Direct absorption that is under 1 per μm, but can still matter in a thick piece, begins at the least direct gap of 4.00 eV.", "The polarisations' onsets lie close together: their spread, from where one reaches 1 per μm to where all do, is 0.07 eV.", "Up to 11 eV, the mean ε₂, smoothed by 0.1 eV, has a peak of 5.3 at 8.7 eV.", "The remaining notes are on the crystal's structure and ground state.", "The magnetic order is undecided, since the lowest states are too close to rank with confidence.", "The gap depends on the order: in r²SCAN+U and on the same k-points, another state, with opposed spins and no net moment, has a gap that is 0.12 eV wider."]}, "run_times": {"this_property": ["HSE06 single point with band energies (22 atoms, 3×3×3 k-mesh, bands at 4 k-points, spin-polarised): 52 s on 16 vCPUs (AMD EPYC).", "r²SCAN+U single point with independent-particle optics, 2 runs (22 atoms, 192 k-points, spin-polarised): 43 s (1 k-point for the optics, 64 empty bands) and 13 min (90 empty bands, k·p interpolation between the k-points) on 16 vCPUs (AMD EPYC).", "Together these used 3.9 vCPU-hours."]}}